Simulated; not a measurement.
{"material": "amorphous SiO₂/largely crystalline HfO₂ with an oxide layer of 50% Ge and 50% Sr, at 3.6×10¹⁴ cations/cm²", "family": "thinner and thicker dipole layers between amorphous silica and largely crystalline hafnia", "design": {"dopant": "Sr", "codopant": "Ge", "share": 50, "cations": 4}, "added_cations_1e14_per_cm2": {"Ge": 1.81, "Sr": 1.81}, "method": "Learned potentials made this structure. NEP89 quenched the two films, and PET-MAD relaxed them, and then, with every mass set to 25 u, melted the middle of the stack at 5000 K, held it at 3200 K for 4.5 ps, cooled it to 1400 K in 9 ps and then to 100 K, and relaxed it. r²SCAN at 500 eV (PAW, Γ point, dipole correction) then relaxed it for up to 12 steps, towards 0.12 eV/Å. Atoms tagged 0 stayed where the potentials put them, and those tagged 2 moved as one body. The undoped stacks' and crystalline oxides' values were calculated beforehand in the DFT code, with the same PAW files. A threshold shift is the vacuum step of a blank, which is the same stack with a layer of HfO₂, less this stack's. The blank's layer has as many cations as this one. What HSE06 adds to the blank is taken from a blank with eight. No cell was tested for whether bonds still join the silica to the hafnia.", "check_against_measurements": "At this dose the method failed its check. With La, Al and Y, mean shifts from the blank were 0.165 V off, where predicting no shift gives 0.166, though the three came out in the measured order. From the stack with no layer, which wasn't the check's zero, they were 0.05 V off. The measured values were interpolated or scaled from other doses, and the other elements and quantities are unchecked at this one. No measured shift was compared for Ge. Measured with Sr alone, in other stacks: the most negative of five caps of unknown dose (Kirsch et al., Applied Physics Letters, 2008), whose shifts were 0.25 to 0.6 V in size (Sivasubramani et al., VLSI Symposium 2007).", "limits": "There is no silicon channel, gate metal or fixed charge, and the layer was put at the interface by hand. The potentials have no explicit long-range electrostatics. PET-MAD's energies favour large dipoles more than r²SCAN's do, so it probably exaggerates differences between layers. The slab's free faces can set its gap. The melt's height is fixed by an assumed volume for each oxide, which the added thickness mostly repeats.", "note": "This is one small glass. Its step scatters from glass to glass by 0.6 to 1.2 V, depending on the layer, so only the mean of many is a prediction. A state's shares are as the DFT code divides it among the atoms, and another division would give other shares.", "zero_of_the_shifts": "The blank only adds HfO₂ to HfO₂, which should shift nothing, yet its vacuum step lies 0.21 ± 0.05 V from that of the stack with no layer, for an unknown cause. So the zero of these shifts is unsure by about that much, and those from the blank were mostly more negative than the measured ones.", "threshold_shift_of_all_cells_V": {"mean": -0.44, "standard_error": 0.072, "cells": 128, "mean_from_the_stack_with_no_layer": -0.226}, "r2SCAN": {"vacuum_step_hafnia_less_silica_eV": -0.408, "slab_gap_eV": 4.158, "highest_filled_state_shares": {"O": 0.95, "Si": 0.0, "Hf": 0.05, "Sr": 0.0, "Ge": 0.0}, "lowest_empty_state_shares": {"O": 0.64, "Si": 0.13, "Hf": 0.1, "Sr": 0.02, "Ge": 0.11}, "threshold_shift_V": -1.477, "largest_force_left_eV_per_angstrom": 0.08, "dopants": {"Ge": {"effective_coordination_number": 3.96, "oxygen_bond_angstrom": 1.751, "share_of_its_oxygens_on_Si": 0.5, "share_of_its_oxygens_on_Hf": 0.5}, "Sr": {"effective_coordination_number": 5.62, "oxygen_bond_angstrom": 2.49, "share_of_its_oxygens_on_Si": 0.25, "share_of_its_oxygens_on_Hf": 0.75}}, "Si_O_Si_bridges": 44, "oxygens_on_one_Si": 8, "O_O_bonds": 0}, "structure_from_the_learned_potentials": {"cell_angstrom": [10.5, 10.5, 29.0], "elements": "O O Si O Si Si Si O O O O Si O O O O O O O Si O Si O Si O Si Si O O Si O Si O O O O O Si O O Si O Si Si O O Si O O O O Si Si O O O Si O Si O O O O O O O O Si O Si Si O Hf O O Hf O Hf O O Hf O Hf O O O O O Hf Hf O O Hf O O O O Hf O O Hf O O O O O O O Hf Hf O O O O Hf O Hf O Hf Hf O O Hf Hf Hf O O Hf O O Hf O Hf O O O O Hf O Hf O O O O O O O Sr Ge O Ge O Sr O", "tags": "0111000110110110100101010110110110111100010001011111101100011000100111012211111112222121122112112121121111221221212222211222112122222111221121211111111111", "positions_angstrom": [[1.367, 3.552, 9.43], [0.677, 1.907, 11.462], [6.92, 4.784, 9.928], [4.369, 4.723, 12.851], [2.68, 0.043, 7.635], [1.785, 3.06, 7.934], [7.221, 2.867, 6.319], [2.266, 1.241, 16.272], [6.425, 8.846, 11.587], [1.906, 1.447, 7.867], [4.83, 9.692, 13.432], [5.001, 8.579, 12.273], [5.672, 4.278, 9.022], [5.272, 0.318, 15.822], [5.057, 7.109, 12.992], [3.459, 10.0, 8.981], [3.439, 2.792, 14.185], [0.466, 3.497, 7.009], [2.461, 7.602, 8.961], [0.658, 0.682, 12.555], [6.526, 1.433, 5.918], [5.857, 9.832, 14.723], [8.234, 2.994, 7.671], [7.53, 9.83, 10.959], [9.153, 5.465, 6.941], [5.684, 5.671, 12.623], [7.026, 2.366, 11.812], [6.089, 9.77, 7.152], [7.38, 0.866, 11.404], [2.167, 1.925, 14.851], [8.081, 5.749, 9.259], [10.48, 8.745, 11.171], [1.795, 0.9, 13.668], [5.876, 3.805, 6.532], [9.654, 9.144, 14.93], [0.092, 7.135, 11.394], [6.244, 5.678, 11.123], [1.47, 3.277, 11.034], [10.291, 7.312, 8.254], [7.688, 7.738, 7.729], [4.943, 3.433, 7.842], [8.938, 9.171, 11.367], [8.811, 6.591, 8.062], [9.366, 3.856, 6.789], [3.839, 0.305, 6.487], [3.841, 8.499, 11.138], [5.399, 0.698, 6.884], [3.003, 2.962, 11.497], [9.123, 5.186, 12.647], [6.794, 5.166, 13.696], [8.496, 7.151, 19.762], [0.092, 5.861, 12.435], [8.213, 4.33, 13.678], [5.242, 8.067, 8.942], [7.435, 3.415, 10.64], [9.657, 0.668, 13.134], [3.756, 8.474, 9.513], [8.5, 3.417, 5.399], [6.584, 8.789, 8.319], [5.442, 2.408, 12.249], [1.009, 4.639, 11.814], [1.533, 9.385, 7.338], [3.312, 3.668, 7.632], [7.314, 9.8, 9.368], [7.866, 2.854, 13.105], [0.505, 9.265, 9.731], [5.182, 1.82, 8.074], [8.929, 10.499, 14.41], [9.053, 1.212, 15.492], [4.068, 3.12, 12.691], [1.046, 8.33, 8.517], [0.925, 9.643, 12.126], [8.539, 9.906, 22.066], [5.041, 0.842, 23.594], [6.749, 6.961, 17.761], [1.805, 0.427, 18.135], [1.65, 9.698, 19.94], [5.03, 5.601, 18.242], [8.532, 9.636, 19.924], [6.661, 9.484, 17.862], [10.246, 3.218, 19.381], [10.286, 5.774, 21.785], [1.534, 4.655, 22.07], [3.289, 0.518, 21.782], [3.287, 5.766, 21.776], [10.272, 4.848, 18.049], [10.289, 0.524, 21.774], [6.907, 4.502, 18.041], [1.637, 5.789, 18.165], [6.788, 7.242, 23.167], [1.536, 0.84, 23.595], [3.42, 6.847, 17.974], [5.076, 0.188, 17.843], [1.534, 3.283, 23.545], [3.212, 4.366, 17.842], [0.961, 3.07, 14.917], [5.033, 3.284, 23.548], [8.52, 5.831, 18.329], [3.286, 3.24, 21.588], [8.654, 2.047, 19.609], [6.957, 3.1, 19.491], [8.536, 6.094, 23.601], [3.289, 9.532, 17.85], [1.542, 4.466, 19.921], [1.403, 7.242, 19.486], [1.358, 1.971, 19.407], [10.287, 8.497, 21.588], [6.787, 8.495, 21.584], [6.786, 8.354, 19.486], [10.288, 7.244, 23.173], [5.038, 6.093, 23.59], [5.022, 9.634, 19.885], [10.289, 3.248, 21.587], [8.578, 4.522, 19.963], [3.289, 7.239, 23.163], [3.288, 8.492, 21.579], [10.289, 1.991, 23.168], [6.789, 0.523, 21.777], [6.789, 1.989, 23.172], [3.127, 3.13, 19.485], [10.175, 2.413, 17.416], [8.539, 0.841, 23.594], [1.538, 9.906, 22.066], [3.288, 1.989, 23.173], [10.243, 8.541, 19.383], [4.987, 4.155, 19.84], [8.537, 8.536, 23.54], [3.332, 8.278, 19.456], [5.037, 8.534, 23.538], [8.54, 3.282, 23.542], [5.037, 4.651, 22.07], [6.789, 5.77, 21.778], [8.538, 4.658, 22.072], [1.287, 6.426, 16.299], [7.342, 10.265, 14.165], [9.736, 7.444, 17.6], [1.54, 8.534, 23.539], [5.039, 9.905, 22.066], [3.682, 1.45, 18.687], [10.101, 7.307, 15.591], [1.54, 6.093, 23.596], [0.558, 6.417, 13.87], [6.783, 3.244, 21.591], [0.117, 9.902, 17.917], [8.244, 6.514, 15.587], [5.227, 5.752, 16.073], [6.296, 1.699, 18.316], [8.483, 0.517, 17.818], [9.927, 2.741, 15.755], [8.907, 4.029, 15.125], [6.568, 6.871, 15.974], [5.99, 8.317, 15.27], [2.996, 5.455, 14.975], [5.145, 7.028, 19.717]]}, "structure_after_r2SCAN": {"cell_angstrom": [10.5, 10.5, 29.0], "elements": "O O Si O Si Si Si O O O O Si O O O O O O O Si O Si O Si O Si Si O O Si O Si O O O O O Si O O Si O Si Si O O Si O O O O Si Si O O O Si O Si O O O O O O O O Si O Si Si O Hf O O Hf O Hf O O Hf O Hf O O O O O Hf Hf O O Hf O O O O Hf O O Hf O O O O O O O Hf Hf O O O O Hf O Hf O Hf Hf O O Hf Hf Hf O O Hf O O Hf O Hf O O O O Hf O Hf O O O O O O O Sr Ge O Ge O Sr O", "tags": "0111000110110110100101010110110110111100010001011111101100011000100111012211111112222121122112112121121111221221212222211222112122222111221121211111111111", "positions_angstrom": [[1.367, 3.552, 9.43], [0.797, 2.015, 11.487], [6.912, 4.815, 9.942], [4.492, 4.829, 12.944], [2.68, 0.043, 7.635], [1.785, 3.06, 7.934], [7.221, 2.867, 6.319], [2.353, 1.607, 16.261], [6.458, 8.956, 11.62], [1.906, 1.447, 7.867], [4.874, 9.873, 13.423], [5.03, 8.714, 12.301], [5.672, 4.278, 9.022], [5.25, 0.595, 15.784], [5.109, 7.25, 13.016], [3.459, 10.0, 8.981], [3.541, 2.856, 14.11], [0.466, 3.497, 7.009], [2.461, 7.602, 8.961], [0.707, 0.793, 12.566], [6.526, 1.433, 5.918], [5.924, 10.16, 14.691], [8.234, 2.994, 7.671], [7.558, 9.908, 10.954], [9.153, 5.465, 6.941], [5.756, 5.821, 12.665], [7.064, 2.442, 11.799], [6.089, 9.77, 7.152], [7.437, 0.954, 11.359], [2.236, 2.099, 14.781], [8.081, 5.749, 9.259], [10.499, 8.826, 11.194], [1.811, 0.97, 13.719], [5.876, 3.805, 6.532], [9.613, 9.393, 14.907], [0.129, 7.221, 11.376], [6.251, 5.719, 11.135], [1.53, 3.401, 11.043], [10.291, 7.312, 8.254], [7.688, 7.738, 7.729], [4.943, 3.433, 7.842], [8.963, 9.26, 11.375], [8.811, 6.591, 8.062], [9.366, 3.856, 6.789], [3.839, 0.305, 6.487], [3.882, 8.572, 11.14], [5.399, 0.698, 6.884], [3.09, 3.178, 11.446], [9.134, 5.21, 12.479], [6.92, 5.415, 13.728], [8.58, 7.865, 19.65], [0.08, 5.95, 12.41], [8.261, 4.468, 13.622], [5.242, 8.067, 8.942], [7.486, 3.461, 10.609], [9.693, 0.86, 13.091], [3.756, 8.474, 9.513], [8.5, 3.417, 5.399], [6.584, 8.789, 8.319], [5.472, 2.485, 12.164], [1.063, 4.77, 11.801], [1.533, 9.385, 7.338], [3.312, 3.668, 7.632], [7.314, 9.8, 9.368], [7.828, 2.994, 13.112], [0.505, 9.265, 9.731], [5.182, 1.82, 8.074], [8.964, 10.801, 14.419], [9.26, 1.494, 15.497], [4.152, 3.26, 12.648], [1.046, 8.33, 8.517], [0.944, 9.752, 12.12], [8.587, 10.641, 22.075], [5.089, 1.577, 23.602], [6.754, 7.599, 17.802], [1.787, 1.092, 18.194], [1.685, 10.407, 19.964], [5.033, 6.285, 18.308], [8.571, 10.331, 19.94], [6.695, 10.133, 17.863], [10.304, 3.864, 19.401], [10.334, 6.509, 21.794], [1.582, 5.39, 22.079], [3.337, 1.253, 21.79], [3.335, 6.5, 21.784], [10.298, 5.354, 17.98], [10.337, 1.258, 21.782], [6.945, 5.148, 18.06], [1.575, 6.532, 18.172], [6.836, 7.976, 23.176], [1.584, 1.575, 23.603], [3.415, 7.495, 18.045], [5.076, 0.815, 17.839], [1.582, 4.017, 23.553], [3.204, 5.022, 17.819], [1.075, 3.298, 14.758], [5.081, 4.019, 23.557], [8.592, 6.438, 18.292], [3.334, 3.975, 21.597], [8.692, 2.744, 19.559], [6.977, 3.765, 19.489], [8.584, 6.829, 23.609], [3.297, 10.185, 17.915], [1.576, 5.186, 19.903], [1.469, 7.933, 19.59], [1.411, 2.643, 19.505], [10.335, 9.232, 21.596], [6.835, 9.23, 21.592], [6.837, 9.04, 19.5], [10.336, 7.979, 23.181], [5.086, 6.827, 23.598], [5.073, 10.354, 19.876], [10.337, 3.982, 21.595], [8.632, 5.216, 19.965], [3.336, 7.974, 23.172], [3.336, 9.226, 21.588], [10.337, 2.725, 23.177], [6.837, 1.258, 21.785], [6.837, 2.723, 23.18], [3.149, 3.818, 19.48], [10.418, 2.866, 17.393], [8.587, 1.576, 23.603], [1.586, 10.64, 22.074], [3.336, 2.724, 23.181], [10.299, 9.185, 19.422], [5.014, 4.844, 19.846], [8.585, 9.271, 23.549], [3.366, 8.953, 19.501], [5.085, 9.268, 23.546], [8.588, 4.017, 23.551], [5.085, 5.386, 22.078], [6.837, 6.505, 21.787], [8.586, 5.392, 22.081], [1.492, 6.858, 16.159], [7.362, 10.762, 14.158], [10.144, 7.865, 17.64], [1.588, 9.269, 23.547], [5.087, 10.64, 22.074], [3.684, 2.164, 18.603], [10.229, 7.599, 15.572], [1.588, 6.828, 23.604], [0.362, 6.559, 13.865], [6.831, 3.978, 21.6], [0.123, 10.506, 17.951], [8.377, 6.768, 15.936], [5.276, 6.26, 16.135], [6.304, 2.351, 18.315], [8.499, 1.154, 17.852], [10.1, 3.047, 15.714], [9.014, 4.262, 15.044], [6.681, 7.279, 16.047], [6.386, 8.663, 15.108], [3.158, 5.47, 15.232], [5.183, 7.726, 19.761]]}, "run_times": ["melt and quench of 2 cells with the learned potential PET-MAD, 64 runs (154 atoms): 1,842 to 5,367 s each on 4 vCPUs (AMD EPYC, Intel Xeon).", "r²SCAN relaxation, 128 runs (154 atoms): 109 to 813 s each on 16 vCPUs (AMD EPYC, Intel Xeon).", "HSE06 single point, 4 runs (154 atoms): 447 to 645 s each on 16 vCPUs (AMD EPYC)."]}